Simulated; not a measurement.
{"formula": "MnSn(BO3)2", "space_group": "R-3", "property": "surface energy and band edges", "of": {"face": "(0 1 -1 2)", "termination": "half a plane of O, with half a plane of B2O2 at 1.10 Å, half a plane of O at 2.10 Å and MnSn at 2.87 Å beneath it as cut"}, "method": {"name": "r²SCAN+U (U = 1.7 eV on Mn) on a slab, with HSE06 for the band edges that are marked so", "program": "dft", "known_error": "Magnets with a gap are untested, and on ten faces of other crystals ionisation energies were on average 0.8 eV too low in r²SCAN and 0.4 eV off in HSE06, and up to 1.7 and 1.1 too low. No slab in those tests had a U."}, "notes": ["The slab was started in the crystal's magnetic order, and no other was tried at the face.", "The band edges are the crystal's own, and leave out the face's states in the gap.", "The moments are sizes, for each element's outermost atoms, however deep those lie. Each is within a sphere whose radius is about 0.4 of its atom's shortest bond, so a change in that bond at the face changes the value by that alone.", "The cut isn't flat, but goes round some atoms.", "The cut breaks 14.4 Mn–O (2.21 Å) and 7.2 Sn–O (2.07 Å) bonds per nm², for the two new faces together.", "With a U, the d or f electrons at a face may have several states, and no other was sought.", "The slab is bare and stoichiometric. A learned potential (PET-OMat) chose its cut and starting positions, from which r²SCAN+U relaxed it, with its middle held. A reconstruction may have been missed.", "The values leave out spin–orbit coupling.", "The remaining notes are on the crystal's structure and ground state.", "In our tests on oxides of divalent Mn or Ni, the gap in r²SCAN with a U was mostly too narrow, by up to 1.8 eV.", "r²SCAN+U can choose the wrong magnetic order, or give one to a crystal that really has none."], "caution": "Some of these results are doubtful; see the notes after them.", "structure": {"cell": {"a": 4.784, "c": 15.337}, "sites": [["Mn", "3a", 0, 0, 0], ["Sn", "3b", 0, 0, 0.5], ["B", "6c", 0, 0, 0.2449], ["O", "18f", 0.0132, 0.2941, 0.2459]], "relaxed_in": "r²SCAN+U (U = 1.7 eV on Mn)", "starting_structure": "a measured one from the Crystallography Open Database", "slab": {"atoms": 60, "thickness_A": 21.9, "surface_cell": {"a": 4.78, "b": 5.81, "gamma": 90.0}}}, "values": {"surface_energy_J_per_m2": 0.96, "ionisation_energy_eV": 7.11, "electron_affinity_eV": 3.98, "ionisation_energy_hse06_eV": 7.81, "electron_affinity_hse06_eV": 3.66, "gap_at_face_eV": 2.89, "filled_surface_states_above_valence_top_eV": 0.12, "empty_surface_states_below_conduction_bottom_eV": 0.12, "tensile_surface_stress_averaged_over_directions_N_per_m": 1.0, "outer_atoms_move_out_from_slab_middle_A": {"O": -1.85}, "moment_within_spheres_of_topmost_atoms_μB": {"Mn": 4.24}, "their_moment_within_spheres_in_the_crystal_μB": {"Mn": 4.33}}, "ground_state": {"method": "r²SCAN+U", "program": "dft", "energy_above_hull_meV_per_atom": 0, "magnetic_order": "antiferromagnetic"}, "notes_on_the_results": {"notes": ["Relaxing moves O atoms by up to 2.2 Å, so the values are of a face that has rearranged, and may no longer end as it was cut.", "Another cut of this face gives 0.96 J/m²."]}, "run_times": {"this_property": ["The learned potential PET-OMat, first guess at the structure, which DFT may not use (20 atoms): 10 s on 4 vCPUs (Intel Xeon).", "The learned potential PET-OMat, screening and relaxations of candidate slabs, 4 runs: from 1.8 min (at most 96 atoms, 1 face) to 12 min (at most 200 atoms, 5 faces) on 16 vCPUs (Intel Xeon), summing to 19 min.", "r²SCAN+U relaxation in a fixed cell, 8 runs (spin-polarised, cell with vacuum): from 45 s (40 atoms, 12 k-points, 5 steps) to 2.0 min (60 atoms, 12 k-points, 6 steps) on 16 vCPUs (AMD EPYC), summing to 8.9 min.", "r²SCAN+U single point, 15 runs (spin-polarised): from 11 s (20 atoms, 75 k-points) to 87 s (80 atoms, 15 k-points, cell with vacuum) on 16 vCPUs (AMD EPYC), summing to 10 min.", "r²SCAN+U single point with band energies, 6 runs (spin-polarised): from 7 s (20 atoms, 36 k-points, bands at 1 k-point) to 3.7 min (80 atoms, 15 k-points, bands at 29 k-points, cell with vacuum) on 16 vCPUs (AMD EPYC), summing to 12 min.", "HSE06 single point with band energies (20 atoms, 36 k-points, bands at 3 k-points, spin-polarised): 26 s on 16 vCPUs (AMD EPYC).", "HSE06 single point, 4 runs (spin-polarised, cell with vacuum): from 9.0 min (40 atoms, 9 k-points) to 25 min (60 atoms, 6 k-points) on 16 vCPUs (AMD EPYC), summing to 64 min.", "Together these used 31 vCPU-hours.", "These runs were for 4 cuts of its faces together."]}}